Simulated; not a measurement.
{"formula": "Eu", "space_group": "Cmme", "property": "the elastic constants, and the bulk, shear and Young's moduli, in a hybrid", "method": {"name": "small strains in a hybrid, starting from the crystal as relaxed in r²SCAN0", "program": "dft", "run_in": "r²SCAN0", "by_quantity": ["elastic constant C₁₁, elastic constant C₁₂, elastic constant C₁₃, elastic constant C₃₃, elastic constant C₄₄, elastic constant C₆₆: r²SCAN0; in the listed cell's axes, as a mean over any domains of the calculated Cmme structure"], "in_general": "The crystal is strained slightly along each independent direction, in the hybrid that relaxed it and its own magnetic order. Each cell's atoms are relaxed on a coarse k-mesh, and r²SCAN's change of stress on a fine one corrects for that, except in a magnetic or correlated insulator, or where a strain nearly closes r²SCAN's gap. The moduli are Hill's means at 0 K. The DFT code relaxes the crystal and each strained cell's atoms, and gives the stresses. Our own scripts combine them and fit the constants."}, "caution": "Some of these results are doubtful; see the notes after them.", "values": {"bulk_modulus_in_GPa": 13, "shear_modulus_in_GPa": 11, "Young's_modulus_in_GPa": 26}, "structure": {"cell": {"a": 4.778, "b": 6.409, "c": 6.413}, "sites": [["Eu", "4g", 0, 0.25, 0.2354]], "relaxed_in": "r²SCAN0", "starting_structure": "a measured one from the Crystallography Open Database"}, "notes_on_the_results": {"notes": ["The DFT code strained the relaxed crystal in r²SCAN0. Its largest moment is 7.35 μB. Its stresses are corrected for a coarse k-mesh by runs of r²SCAN. r²SCAN has next to no gap there, so that correction is rough. With unscreened exchange a metal's shear constants may be further off.", "Elastic constants in GPa (atoms relaxed under strains of about 2%, x along a and y in the plane of a and b): C₁₁ = 20.5, C₁₂ = 9.3, C₁₃ = 8.6, C₂₂ = 29.4, C₂₃ = 1.6, C₃₃ = 31.6, C₄₄ = 5.8, C₅₅ = 16.2, C₆₆ = 19.7.", "A polycrystal, by Hill's mean: bulk modulus 13.4 GPa, shear modulus 11.1 GPa, Young's modulus 26.0 GPa, Poisson's ratio 0.18.", "With 243 k-points on the coarse mesh in place of 128, the bulk and shear moduli are 13.3 and 11.1 GPa, and single strains' stiffnesses move by up to 4%.", "Held at the hybrid's lattice and not its own, and with its atoms relaxed, r²SCAN gives a bulk modulus of 9.4 GPa and a shear modulus of 8.2 GPa."], "on_the_method": {"caveats": ["The DFT code strained the relaxed crystal in r²SCAN0. Its largest moment is 7.35 μB. Its stresses are corrected for a coarse k-mesh by runs of r²SCAN.", "r²SCAN has next to no gap there, so that correction is rough. With unscreened exchange a metal's shear constants may be further off.", "With 243 k-points on the coarse mesh in place of 128, the bulk and shear moduli are 13.3 and 11.1 GPa, and single strains' stiffnesses move by up to 4%."]}}, "run_times": {"this_calculation": ["r²SCAN relaxation in a fixed cell for the elastic constants, 7 runs (4 atoms, 2,166 k-points, spin-polarised): from 1.9 min to 5.1 min (both of those: 3 steps) on 16 vCPUs, summing to 25 min.", "r²SCAN0 relaxation in a fixed cell for the elastic constants, 7 runs (4 atoms, 128 k-points, spin-polarised): from 6.2 min (2 steps) to 17 min (3 steps) on 16 vCPUs, summing to 80 min.", "r²SCAN single point for the elastic constants, 13 runs (4 atoms, spin-polarised): from 17 s (128 k-points) to 54 s (243 k-points) on 4 vCPUs, summing to 7.2 min.", "r²SCAN single point for the elastic constants, 7 runs (4 atoms, 2,166 k-points, spin-polarised): 47 s to 2.4 min each on 16 vCPUs, summing to 9.6 min.", "r²SCAN0 single point for the elastic constants, 6 runs (4 atoms, 243 k-points, spin-polarised): 2.4 to 6.8 min each on 32 vCPUs, summing to 27 min.", "Together these used 45 vCPU-hours."]}}